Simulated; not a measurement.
{"formula": "Ca3Ni2Si3", "space_group": "Cmcm", "property": "optical response and colour of a metal", "method": {"name": "r²SCAN", "program": "dft", "known_error": "In our tests on 21 metals, its reflectance near 633 nm missed the measured one by 4 percentage points in the median, but by 19 to 28 in copper, TiN and AuAl₂, and in an earlier test by 38 in VN."}, "notes": ["The spectrum is that of independent particles, without local fields or spin–orbit coupling. The free electrons' damping isn't calculated, but taken as 0.1 eV. The transitions between bands are smeared by 0.1 eV, and their lifetimes, which would smooth peaks and dips, are left out.", "A reflectance is a flat surface's at normal incidence, and the colour is that of its mirror reflection in daylight. They and ε are means over polarisations. The film is free-standing and has that mean ε, and the sunlight is AM1.5G. The sphere is far smaller than the wavelength, and a value for a range is a mean over photon energy.", "The lowest plasmon is taken as the first energy at which ε₁ rises through zero with an ε₂ under 2, or under 5 if that zero is sharp. The strongest peak of energy loss can lie far higher. Over 8 eV ε₁ often grazes zero, so the plasmon can be many eV wide, and another zero could have counted. Its energy hasn't been tested against measurement."], "values": {"unscreened_plasma_energy_of_free_electrons_eV": 3.7, "least_unscreened_plasma_energy_over_polarisations_eV": 2.36, "polarisation_of_plasmon_and_onset": "along a", "lowest_plasmon_eV": 14.24, "interband_onset_eV": null, "reflectance_percent": {"450 nm": 44, "550 nm": 47, "633 nm": 45, "650 nm": 47}, "permittivity_at_633_nm": {"ε1": -0.64, "ε2": 10}, "interband_ε2": {"0.5 eV": 50, "0.75 eV": 25, "1 eV": 21, "1.25 eV": 17, "1.5 eV": 14, "2 eV": 11, "3 eV": 8.3, "5 eV": 6.0}, "plasmonic_quality_−ε1/ε2_at_633_nm": 0.06, "colour_CIELAB": {"L*": 74, "a*": -3, "b*": 3, "C*": 4}, "sunlight_absorbed_by_an_opaque_piece_percent": 45, "daylight_through_a_10_nm_film_percent": 38, "width_of_hyperbolic_range_eV": 0.0, "absorption_of_a_small_sphere_in_water_um2_per_um3": {"400 to 700 nm": 24, "700 to 1350 nm": 7.7}, "mean_interband_ε2_from_800_to_2500_nm": 22}, "structure": {"cell": {"a": 4.036, "b": 10.832, "c": 14.179}, "sites": [["Ca", "4c", 0, 0.1383, 0.25], ["Ca", "8f", 0, 0.4348, 0.1077], ["Ni", "8f", 0, 0.2754, 0.6044], ["Si", "4c", 0, 0.8342, 0.25], ["Si", "8f", 0, 0.1697, 0.0385]], "relaxed_in": "r²SCAN", "starting_structure": "a calculated one from the Alexandria database"}, "ground_state": {"method": "r²SCAN", "program": "dft", "energy_above_hull_meV_per_atom": 79, "magnetic_order": "none"}, "notes_on_the_results": {"notes": ["The free electrons' plasma energy is 3.70 eV (4.9 along a, 2.4 along b and 3.4 along c). The plasmon is given for light polarised along a, where the crystal conducts best. That polarisation's ε₁ first rises through zero at 3.90 eV, but with an ε₂ of 4.8 that is too damped to count as a plasmon. With such a loss a zero counts only if its width is under a fifth of its energy, and this one's width is 2.06 eV. The lowest zero that is sharp, or has little loss, is the plasmon at 14.24 eV.", "For light polarised along a, the ε₂ of the transitions between bands is already over 1 at 0.3 eV, the lowest energy that is looked at, so no onset is given. A clear window, in which it stays under 1 just above the plasmon, is looked for only where the plasmon lies under 5 eV.", "At 633 nm, by axis, ε is −1.9 + 10i along a, 3.8 + 9.2i along b and −3.9 + 12i along c. Depending on the polarisation, it reflects 47% along a, 35% along b and 53% along c, a contrast of 18 points.", "The absorption of a small sphere of it in water has no strong, clear peak between 0.5 and 5 eV, but rises to 62 μm² per μm³ by 5 eV. The sphere's plasmon needs ε₁ near −3.5 and a small ε₂.", "From 0.73 eV to 2.90 eV, ε₁ is negative for one polarisation and positive for another, and that is the widest of several such stretches. But to count as hyperbolic it has to be larger in size than ε₂ in both, and no such range is 0.05 eV wide. Within that stretch it comes nearest at 2.27 eV, where ε is −5.4 + 10i along a, 5.3 + 10i along b and −2.1 + 12i along c."]}, "run_times": {"this_property": ["r²SCAN single point with independent-particle optics (16 atoms, 192 k-points, 221 bands, k·p interpolation between the k-points): 3.6 min on 4 vCPUs (AMD EPYC)."]}}